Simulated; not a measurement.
{"step": "Ru(EtCp)* → Ru* + (EtCp)*", "abbreviations": {"EtCp": "ethylcyclopentadienyl, C7H9"}, "face": "Ru(10-15)", "about": "Part of a network of reactions for the thermal atomic layer deposition of Ru on itself. The slab was cut from the crystal at rev-vdW-DF2's lattice (a = 2.711, c = 4.276 Å), and is 7.2 Å thick, with its lowest 50% of atoms held. It has narrow (0001) terraces, between steps of both close-packed sorts. In rev-vdW-DF2's tests of this slab with Cl, CO and an adatom, a finer k-mesh than the energies' moved an energy of adsorption by up to 0.01 eV (0.6%), a wider cell (where the site was the same) by 0.01 eV (0.6%), and more held layers by 0.13 eV (7.0%), where the percentages are of those energies' mean size.", "method": "Plane-wave PAW DFT in our DFT code. rev-vdW-DF2 made the structures and vibrations, from starts that learned potentials proposed, and r²SCAN+rVV10, optB88-vdW and RPBE are single points on those structures. optB88-vdW is close kin to rev-vdW-DF2, so their agreement shows little, and RPBE has no dispersion, so it binds large fragments too weakly. A star marks what is adsorbed. Each fragment is alone in its cell on a clean face, where a film that grows is crowded and rough. Energies are electronic, with no zero-point energy unless they say so. The slab is Ru80, with its lowest 40 atoms held, in a cell of 1.35 nm² by 25 Å, with a dipole correction. Its k-mesh is 2×2 shifted for structures and 3×3 for energies, which are extrapolated from a Gaussian smearing of 0.2 eV. Each energy had a search for lower electronic states. rev-vdW-DF2's also tested for a magnet, and the other methods have spin only where it found one. Wavenumbers are with the slab held still, so by the reduced mass the stretch of a bond to one of its atoms is too low, by up to about half where that atom is much the lighter. Reactants and products are each at their lowest found, and apart, from runs that aren't among those timed here. Atoms count as bonded within 1.22 times the sum of their covalent radii plus 0.1 Å, and hollows of different stacking aren't told apart.", "search": "The learned potential PET-MAD began 64 scans, and refined the lowest, which it also tried at 24 other places. Another learned potential climbed from 32 copies of the lowest tops. A second search began from a low pose of Ru(EtCp)* that DFT had relaxed. DFT tried 5 of the lowest paths, and a lower one may exist. Moves between sites and conformers are taken to be faster than the step. One calculator jumped between all these structures, which is the likely cause of any warning on its trajectory's energy.", "known_errors": ["Against 15 barriers of small molecules on Ru, Rh, Ir and NiAl, derived from measurements (three are those of functionals that match molecular beams, one of them RPBE), the mean absolute error was 0.41 eV (46% of the mean size) in rev-vdW-DF2, 0.50 (55%) in r²SCAN+rVV10, 0.35 (39%) in optB88-vdW and 0.16 (18%) in RPBE. On average rev-vdW-DF2 put the 7 from the gas 0.56 eV (77%) too low, the 5 splittings on the surface 0.29 eV (31%) too low and the 3 recombinations 0.28 eV (22%) too high. In rev-vdW-DF2, 29 differences between them of over 0.2 eV (0.87 on average) were 58% off, and 86% had the right sign. So rev-vdW-DF2 missed our pass mark (0.2 eV and 25%, with differences under 50% off and 85% right in sign). RPBE met it. Trends between faces are barely tested. No measured case had a halogen, a precursor or a large ligand, or was on Mo or a silicide.", "In all 26 whole reactions that were checked against tabulated enthalpies (of metal halides, carbonyls and RuO₄), all four methods put the way from the gaseous precursor to the film too far uphill, by a mean 1.6 to 1.9 eV a molecule (47% to 57% of the mean size). Their spread doesn't show this error, and how it's shared among the steps is unknown.", "A random 162 steps were searched again on PET-MAD alone, about three times as hard and from another seed. In rev-vdW-DF2 its top was over 0.1 eV lower (about 14% of a typical barrier) in 24, and that much higher in 11. Only 10 of the lower ones were converged saddles that lead to the products, and those were at most 0.5 eV lower.", "As a test of the program alone, VASP made r²SCAN+rVV10 single points on the same structures for 1099 steps of smaller fragments without spin. Its barriers differed from our DFT code's by a mean 0.004 eV (0.6% of their mean size), and by at most 0.03."], "outcome": "The top is a saddle that was converged on DFT's forces, with a negative curvature along its mode. DFT relaxations from its two sides gave the structures before and after it. Those could stop at 0.05 eV/Å, so either may be a shelf and no true minimum.", "top_above_the_reactants_eV": {"rev-vdW-DF2": 1.02, "r²SCAN+rVV10": 1.12, "optB88-vdW": 1.05, "RPBE": 1.28, "range": "0.26 eV, 23% of their mean size (0.10 eV without RPBE)"}, "reaction_energy_eV": {"rev-vdW-DF2": 0.4, "r²SCAN+rVV10": 0.49, "optB88-vdW": 0.4, "RPBE": 0.38, "range": "0.11 eV, 26% of their mean size (0.09 eV without RPBE)", "signs": "agree"}, "rates": {"about": "By transition-state theory, at kT/h over the highest in free energy of the top and the two sides, with no tunnelling, diffusion or count of equivalent paths. Where two fragments meet, a constant is per site, and is to be multiplied by both coverages. The adsorbate's atoms vibrate harmonically on a rigid slab, with imaginary modes and those under 50 cm⁻¹ raised to that, which understates the entropy of what is loosely bound.", "°C": [200, 300, 400], "forward": {"rev-vdW-DF2_zero_point_change_to_the_top_eV": -0.06, "rev-vdW-DF2_prefactor_over_the_top_at_300_°C_per_s": "6.6e+12", "log10_rate_constant_per_s": {"rev-vdW-DF2": [2.5, 4.4, 5.7], "r²SCAN+rVV10": [1.5, 3.5, 4.9], "optB88-vdW": [2.2, 4.1, 5.5], "RPBE": [-0.2, 2.1, 3.7], "range": [2.7, 2.3, 2.0], "range_without_RPBE": [1.0, 0.9, 0.8]}}, "backward": {"rev-vdW-DF2_zero_point_change_to_the_top_eV": -0.06, "rev-vdW-DF2_prefactor_over_the_top_at_300_°C_per_s": "1.7e+12", "log10_rate_constant_per_s": {"rev-vdW-DF2": [6.2, 7.3, 8.0], "r²SCAN+rVV10": [6.1, 7.2, 8.0], "optB88-vdW": [5.9, 7.0, 7.8], "RPBE": [3.3, 4.9, 6.0], "range": [2.9, 2.4, 2.0], "range_without_RPBE": [0.3, 0.3, 0.2]}}}, "in_rev-vdW-DF2": {"apart": {"Ru(EtCp)*": "Ru to 5 Ru; C to 1 Ru (×4)", "Ru*": "Ru to 5 Ru", "(EtCp)*": "C to 1 Ru (×4); C to 2 Ru"}, "along_the_path": {"before": {"eV_against_the_top_on_the_structures_mesh": -0.99, "parting_Ru1–C10_Å": 2.11, "bonded": "Ru to 5 Ru; C to 1 Ru (×4)"}, "top": {"eV_against_the_top_on_the_structures_mesh": 0.0, "parting_Ru1–C10_Å": 3.08, "bonded": "Ru to 5 Ru; C to 1 Ru (×4); C to 2 Ru"}, "after": {"eV_against_the_top_on_the_structures_mesh": -0.03, "parting_Ru1–C10_Å": 3.29, "bonded": "Ru to 5 Ru; C to 1 Ru (×5)"}}, "at_the_top": {"bonds_to_the_slab_Å": {"Ru1–Ru(s)": [2.46, 2.49, 2.5, 2.64, 2.66], "C9–Ru(s)": [2.15], "C10–Ru(s)": [2.43, 2.46], "C12–Ru(s)": [2.35], "C14–Ru(s)": [2.22], "C16–Ru(s)": [2.42]}, "own_bonds_Å": {"C2–C6": 1.53, "C6–C9": 1.51, "C9–C10": 1.47, "C10–C12": 1.48, "C12–C14": 1.44, "C9–C16": 1.46, "C14–C16": 1.46}, "bader_charge_e": -0.46, "bader_charges_e": {"Ru1": -0.04, "C2": -0.04, "C6": 0.07, "C9": -0.11, "C10": -0.18, "C12": -0.14, "C14": -0.11, "C16": -0.15}, "work_function_eV": {"clean": 4.87, "with_it": 4.03}, "d_band_centre_of_the_bonded_atoms_when_clean_eV": -1.47, "largest_move_of_a_slab_atom_Å": 0.15, "wavenumbers_cm-1": "54i 67 91 117 126 136 173 190 210 242 266 295 332 394 532 546 648 673 725 741 748 777 847 856 927 948 959 1006 1012 1028 1123 1167 1218 1248 1273 1287 1301 1316 1356 1415 1418 1457 2729 2789 2893 2947 2983 2996 3028 3029 3094", "structure_Å": "Ru1 0.00 0.00 0.53; C2 1.50 4.02 2.43; H3 2.38 4.58 2.03; H4 1.10 4.65 3.24; H5 0.67 3.97 1.67; C6 1.88 2.62 2.88; H7 0.97 2.04 3.09; H8 2.43 2.69 3.84; C9 2.74 1.86 1.90; C10 2.76 0.39 1.84; H11 2.14 -0.20 2.52; C12 4.12 -0.03 1.45; H13 4.57 -0.97 1.76; C14 4.90 1.16 1.22; H15 5.98 1.22 1.34; C16 4.04 2.33 1.43; H17 4.44 3.30 1.73; Ru(s) -0.13 1.45 -1.49; Ru(s) 0.19 -1.39 -1.49; Ru(s) -2.19 -0.21 -0.66; Ru(s) 2.00 1.64 -0.10; Ru(s) 2.33 -1.06 -0.09; Ru(s) 4.39 0.49 -0.83; Ru(s) 4.11 3.19 -0.84"}}, "notes_on_the_results": {"doubts": ["Ru(EtCp)* has a ring that lies on the slab, and holds its Ru by only one carbon, so it's well on the way to splitting."]}, "run_times": ["a search for a fragment's poses with the learned potential PET-MAD (97 atoms): 764 s on 16 vCPUs (AMD EPYC).", "a search for a step's saddles with the learned potential PET-MAD, 2 runs (97 atoms): 2,655 to 3,799 s each on 16 vCPUs (AMD EPYC).", "rev-vdW-DF2 search for a saddle and its ends in our DFT code, with the learned potential PET-MAD choosing the steps, 2 runs (97 atoms): 4,510 to 5,564 s each on 16 vCPUs (AMD EPYC).", "rev-vdW-DF2 relaxation of a slab in our DFT code (80 atoms): 45 s on 16 vCPUs (AMD EPYC).", "rev-vdW-DF2 single point on a slab in our DFT code, with a search for lower electronic states, 3 runs (80 to 97 atoms): 31 to 577 s each on 16 vCPUs (AMD EPYC).", "r²SCAN+rVV10 single point on a slab in our DFT code, with a search for lower electronic states, 2 runs (80 to 97 atoms): 170 to 890 s each on 16 vCPUs (AMD EPYC, Intel Xeon).", "optB88-vdW single point on a slab in our DFT code, with a search for lower electronic states, 2 runs (80 to 97 atoms): 45 to 89 s each on 16 vCPUs (AMD EPYC).", "RPBE single point on a slab in our DFT code, with a search for lower electronic states, 2 runs (80 to 97 atoms): 39 to 53 s each on 16 vCPUs (AMD EPYC).", "searches for saddles and their ends with a learned potential, and not DFT (97 atoms): 32 s on one shared H100.", "rev-vdW-DF2 force constants of an adsorbate by finite differences in our DFT code, 3 runs (97 atoms): 1,015 to 1,970 s each on 16 vCPUs (AMD EPYC, Intel Xeon)."]}